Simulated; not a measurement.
{"material": "amorphous Si₇₃Al₂₇ oxynitride with 36% N", "family": "silicate glasses and oxynitrides", "design": {"base": "Si", "second": "Al", "second_percent": 27, "third": null, "third_percent": 0, "fourth": null, "fourth_percent": 0, "nitrogen": 36}, "nominal_atomic_percent": {"Al": 10.46, "N": 22.05, "O": 39.2, "Si": 28.29}, "method": "One cell of this glass, which learned potentials quenched from the melt and DFT then relaxed. One cell's values scatter about the glass's. Springs kept the hot anions from pairing. So fast a quench leaves more disorder than a real glass has, and the composition may really crystallise or unmix. VASP then calculated the cells in r²SCAN+rVV10 at one k-point, without spin. A cell counts as relaxed if no force is over 0.15 eV/Å. A learned potential proposes how the ions follow a strain or a field, and directions in which it slides are pinned. That can leave one cell's modulus a fifth too high. The moduli are Voigt's averages, an upper bound. Neighbours are counted within 1.32 times the cation's usual distance to its three nearest anions, and their means are over the cations. The mean bond length averages each kind of bond's median. The formation energy is from the elements' crystals and molecules, whose runs had their own cutoff and k-meshes, with no correction. The electrons' responses are plain r²SCAN's. The spectrum is of independent electrons on a finer mesh, with the empty bands raised by HSE06's shift. Tauc's line is fitted where α is 30,000 to 200,000 per cm, and no gap is given where it ends well below the cells' lowest transitions. The index is at 633 nm, from ε∞ in a finite field, with that spectrum's dispersion.", "check_against_measurements": {"summary": "Against measurements on dense films and bulk glasses of oxides and oxynitrides, this method's mean error, and its root-mean-square error in a change, were: density 1% low and 5% (45 cases); Young's modulus 18% low and 21% (29 cases); index 1% high and 3% (34 cases); dielectric constant κ 3% low and 37% (76 cases); Tauc gap 13% low and 23% (31 cases, and 1 with no value). Over amorphous materials of all sorts, they were 1% high and 2% for 50 bond lengths, and 1% high and 13% for 53 coordination numbers. No formation energy or thermal conductivity was compared.", "properties": {"density": {"bar": "met", "least_change_taken_as_resolved": "12%"}, "Young's modulus": {"bar": "missed, with an error in a change of 21% (23% among films), against a bar of 11% and 64% for predicting no change", "least_change_taken_as_resolved": "26%"}, "refractive index": {"bar": "missed, with an error in a change of 4.1% among films, against a bar of 3.5% and 19% for predicting no change", "least_change_taken_as_resolved": "7%"}, "dielectric constant κ": {"bar": "missed, with an error in a change of 37% (45% among films), against a bar of 15% and 90% for predicting no change", "least_change_taken_as_resolved": "45%"}, "Tauc gap": {"bar": "missed, with an error in a change of 23%, against a bar of 9% and 39% for predicting no change", "least_change_taken_as_resolved": "26%"}, "mean bond length": {"bar": "missed, with an error in a change of 2.7% among films, against a bar of 2% and 22% for predicting no change", "least_change_taken_as_resolved": "4%"}, "mean coordination number": {"bar": "missed, with an error in a change of 13% (15% among films), against a bar of 10% and 69% for predicting no change", "least_change_taken_as_resolved": "17%"}}}, "atoms_in_the_cell": {"Al": 11, "N": 23, "O": 40, "Si": 29}, "density_g_per_cm3": 2.839, "youngs_modulus_gpa": 160.243, "mean_coordination": 4.05, "mean_bond_length_angstrom": 1.718, "formation_energy_ev_per_atom": -2.25, "bulk_modulus_gpa": 99.89, "shear_modulus_gpa": 65.0, "failures": [], "structure_from_the_learned_potential": {"cubic_cell_side_angstrom": 10.687, "positions_angstrom": {"Al": [[0.026, 0.282, 0.318], [4.083, 3.936, 5.111], [1.922, 7.832, 2.006], [1.198, 2.617, 8.831], [5.361, 9.122, 5.536], [10.618, 5.9, 0.121], [9.459, 4.38, 5.396], [6.602, 4.607, 6.728], [3.293, 3.568, 0.638], [9.209, 1.649, 2.667], [1.507, 2.163, 6.297]], "N": [[10.03, 1.82, 0.958], [4.016, 10.194, 9.377], [0.152, 1.703, 3.607], [4.258, 10.108, 1.392], [4.521, 4.814, 1.383], [2.825, 7.819, 8.373], [10.263, 4.545, 1.438], [5.452, 3.815, 3.884], [1.876, 2.871, 2.127], [4.804, 4.084, 6.759], [10.517, 9.605, 4.067], [8.196, 0.114, 3.108], [1.84, 0.407, 0.435], [10.117, 10.039, 9.513], [2.328, 8.4, 0.347], [9.336, 5.593, 6.744], [0.582, 8.974, 6.969], [3.093, 8.178, 3.318], [6.544, 5.862, 9.941], [5.263, 10.008, 3.941], [8.137, 3.167, 2.866], [2.458, 0.185, 3.17], [4.199, 3.915, 9.658]], "O": [[3.882, 1.909, 1.133], [2.586, 2.729, 7.71], [9.502, 5.406, 3.961], [9.392, 5.386, 9.459], [2.59, 2.899, 4.907], [6.833, 10.538, 8.301], [1.502, 3.192, 10.445], [5.988, 0.959, 10.431], [5.602, 8.183, 8.918], [6.037, 6.397, 3.193], [6.735, 1.593, 4.714], [7.02, 9.493, 5.861], [10.225, 7.51, 10.574], [8.021, 5.813, 1.668], [8.189, 8.114, 7.729], [0.259, 3.32, 5.509], [0.538, 6.863, 2.3], [1.4, 0.544, 5.645], [4.989, 1.764, 8.118], [6.054, 1.284, 2.321], [7.72, 3.814, 5.447], [9.136, 7.862, 5.422], [4.117, 6.609, 10.221], [7.929, 3.737, 0.152], [7.4, 4.021, 8.196], [2.105, 7.081, 5.715], [8.225, 8.102, 2.807], [0.159, 3.785, 8.154], [9.264, 10.287, 6.823], [6.183, 7.737, 1.055], [9.797, 9.601, 1.298], [1.637, 5.88, 10.42], [0.619, 1.134, 7.987], [7.864, 8.519, 10.204], [4.462, 9.612, 6.942], [0.793, 6.392, 7.968], [6.888, 6.302, 6.322], [3.687, 5.553, 4.084], [4.694, 7.543, 5.41], [1.234, 4.718, 3.627]], "Si": [[6.962, 3.106, 4.134], [9.405, 8.821, 10.448], [0.479, 3.033, 1.077], [7.768, 4.725, 9.56], [9.13, 9.452, 2.887], [3.381, 7.132, 4.661], [1.227, 3.094, 3.892], [4.206, 8.855, 8.318], [3.086, 9.915, 0.117], [2.443, 1.238, 1.807], [4.219, 3.213, 8.09], [10.127, 9.096, 5.67], [6.506, 7.594, 10.129], [10.314, 5.27, 8.01], [5.443, 0.492, 8.968], [10.631, 10.31, 7.941], [0.97, 0.305, 4.11], [8.327, 6.943, 6.543], [7.12, 7.064, 2.205], [5.17, 0.839, 1.104], [4.99, 5.157, 2.967], [8.453, 4.238, 1.61], [7.689, 9.627, 7.285], [6.565, 0.403, 3.61], [3.842, 9.742, 3.045], [4.958, 5.247, 10.432], [2.613, 7.103, 9.961], [0.018, 5.484, 2.944], [1.61, 7.586, 7.202]]}}, "structure_relaxed_by_dft": {"cubic_cell_side_angstrom": 10.664, "positions_angstrom": {"Al": [[0.021, 0.286, 0.313], [4.067, 3.926, 5.099], [1.898, 7.83, 1.991], [1.197, 2.616, 8.814], [5.355, 9.082, 5.523], [10.594, 5.88, 0.114], [9.424, 4.357, 5.385], [6.579, 4.601, 6.714], [3.277, 3.567, 0.635], [9.19, 1.635, 2.659], [1.498, 2.148, 6.295]], "N": [[10.0, 1.826, 0.946], [4.023, 10.174, 9.349], [0.159, 1.693, 3.591], [4.254, 10.095, 1.383], [4.498, 4.81, 1.381], [2.831, 7.796, 8.345], [10.237, 4.54, 1.443], [5.433, 3.801, 3.872], [1.876, 2.868, 2.125], [4.785, 4.093, 6.743], [10.51, 9.573, 4.048], [8.187, 0.102, 3.113], [1.835, 0.416, 0.427], [10.089, 10.018, 9.489], [2.311, 8.396, 0.333], [9.312, 5.578, 6.727], [0.589, 8.955, 6.956], [3.085, 8.157, 3.298], [6.534, 5.848, 9.914], [5.263, 9.969, 3.93], [8.12, 3.152, 2.868], [2.466, 0.185, 3.167], [4.188, 3.907, 9.638]], "O": [[3.882, 1.915, 1.123], [2.584, 2.716, 7.7], [9.46, 5.399, 3.96], [9.368, 5.36, 9.441], [2.584, 2.887, 4.902], [6.84, 10.527, 8.278], [1.508, 3.197, 10.422], [5.994, 0.972, 10.409], [5.603, 8.165, 8.877], [6.02, 6.384, 3.205], [6.716, 1.58, 4.722], [7.014, 9.449, 5.844], [10.178, 7.484, 10.564], [7.988, 5.792, 1.661], [8.198, 8.099, 7.722], [0.248, 3.301, 5.493], [0.51, 6.877, 2.322], [1.403, 0.531, 5.636], [4.991, 1.772, 8.093], [6.05, 1.279, 2.328], [7.69, 3.807, 5.441], [9.126, 7.844, 5.404], [4.122, 6.61, 10.205], [7.904, 3.715, 0.153], [7.373, 3.994, 8.174], [2.077, 7.052, 5.693], [8.21, 8.074, 2.8], [0.156, 3.772, 8.127], [9.25, 10.274, 6.795], [6.151, 7.715, 1.058], [9.779, 9.587, 1.294], [1.643, 5.871, 10.425], [0.613, 1.144, 7.961], [7.827, 8.522, 10.196], [4.463, 9.605, 6.915], [0.785, 6.385, 7.97], [6.867, 6.297, 6.31], [3.668, 5.534, 4.075], [4.662, 7.517, 5.408], [1.22, 4.712, 3.617]], "Si": [[6.939, 3.091, 4.13], [9.376, 8.805, 10.426], [0.48, 3.029, 1.074], [7.747, 4.704, 9.535], [9.12, 9.419, 2.883], [3.356, 7.111, 4.641], [1.225, 3.088, 3.888], [4.206, 8.837, 8.287], [3.082, 9.903, 0.105], [2.447, 1.233, 1.802], [4.211, 3.215, 8.067], [10.123, 9.073, 5.65], [6.482, 7.577, 10.107], [10.288, 5.258, 7.988], [5.449, 0.502, 8.944], [10.611, 10.289, 7.92], [0.978, 0.298, 4.097], [8.313, 6.929, 6.525], [7.095, 7.046, 2.206], [5.171, 0.845, 1.104], [4.972, 5.146, 2.963], [8.427, 4.22, 1.61], [7.688, 9.607, 7.265], [6.562, 0.389, 3.614], [3.842, 9.718, 3.035], [4.948, 5.235, 10.41], [2.615, 7.094, 9.939], [0.001, 5.486, 2.945], [1.609, 7.566, 7.187]]}}, "run_times": ["melt and quench on the learned potential PET-MAD-S 1.6 (with VASP's single points, to correct its pressure), 6 runs (98 to 103 atoms): 5,505 to 7,292 s each on 4 vCPUs (AMD EPYC).", "r²SCAN+rVV10 relaxation in VASP, 6 runs (98 to 103 atoms): 169 to 519 s each on 16 vCPUs (AMD EPYC).", "r²SCAN response to a field in VASP, 4 runs (101 to 103 atoms): 722 to 922 s each on 16 vCPUs (AMD EPYC, Intel Xeon).", "r²SCAN+rVV10 force constants in VASP, 4 runs (101 to 103 atoms): 559 to 689 s each on 16 vCPUs (AMD EPYC).", "r²SCAN+rVV10 elastic constants in VASP, 6 runs (98 to 103 atoms): 494 to 912 s each on 16 vCPUs (AMD EPYC, Intel Xeon).", "HSE06 levels in VASP, 4 runs (101 to 103 atoms): 114 to 225 s each on 16 vCPUs (AMD EPYC).", "r²SCAN optical spectrum in VASP, 4 runs (101 to 103 atoms): 505 to 747 s each on 16 vCPUs (AMD EPYC)."]}